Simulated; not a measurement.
{"formula": "CaMg2BiP", "space_group": "P3m1", "property": "effective masses", "method": {"name": "r²SCAN+rVV10 without spin–orbit coupling or phonons, as the bare bands' conductivity masses, averaged over each edge's carriers at 300 K", "program": "The DFT code and BoltzTraP2 26.3.1", "known_error": "Spin–orbit coupling takes much of this crystal's gap, so these masses can be far off, which our tests don't cover."}, "notes": ["A carrier's mass is the harmonic mean over directions.", "The distance to the next band is the least at one k-point, among the states within 0.1 eV of the edge.", "Spin–orbit coupling on its heavy atoms can change the masses markedly.", "Spin–orbit coupling splits a degenerate valence top, and can make the holes' density-of-states mass lighter.", "The remaining notes are on the crystal's structure and ground state.", "Without spin–orbit coupling, the gap in r²SCAN+rVV10 of a compound of Pb, Bi or Po can be far wider than the real one, as it is in PbTe and Bi₂Te₃.", "With spin–orbit coupling a gap in r²SCAN+rVV10 is usually too narrow, so it needn't be nearer the real one than the gap without."], "values": {"electron_mass_mₑ": 0.42, "electron_masses_by_direction_mₑ": {"in the ab plane": 0.29, "along c": 2.8}, "electron_density_of_states_mass_mₑ": 2.2, "effective_density_of_conduction_states_at_300_K_per_cm3": 8e+19, "conduction_bottom_at": "M", "distance_to_the_next_conduction_band_eV": 1.06, "hole_mass_mₑ": 0.46, "hole_masses_by_direction_mₑ": {"in the ab plane": 0.35, "along c": 1.3}, "hole_density_of_states_mass_mₑ": 0.95, "effective_density_of_valence_states_at_300_K_per_cm3": 2.3e+19, "valence_top_at": "Γ", "distance_to_the_next_valence_band_eV": 0.0}, "structure": {"cell": {"a": 4.475, "c": 7.311}, "sites": [["Ca", "1a", 0, 0, 0], ["Mg", "1b", "1/3", "2/3", 0.3309], ["Mg", "1c", "2/3", "1/3", 0.5899], ["Bi", "1b", "1/3", "2/3", 0.7403], ["P", "1c", "2/3", "1/3", 0.2336]], "relaxed_in": "r²SCAN+rVV10", "starting_structure": "a calculated one from the Open Quantum Materials Database"}, "ground_state": {"method": "r²SCAN+rVV10", "program": "dft", "energy_above_hull_meV_per_atom": 65, "magnetic_order": "none"}, "notes_on_the_results": {"notes": ["Two bands meet at the valence top, to within 5 meV."]}, "run_times": {"this_property": ["r²SCAN+rVV10 single point with band energies, 3 runs (5 atoms, 100 k-points): from 8 s (bands at 1 k-point) to 16 s (bands at 223 k-points) on 4 vCPUs (AMD EPYC), summing to 33 s.", "r²SCAN+rVV10 single point with band energies, 4 runs (5 atoms, 100 k-points): from 7 s (bands at 320 k-points) to 9 s (bands at 252 k-points) on 16 vCPUs (AMD EPYC), summing to 32 s.", "BoltzTraP2, band interpolation and Boltzmann transport (5 atoms, 4 bands, 743 irreducible k-points): 41 s on 4 vCPUs (AMD EPYC).", "Together these used 13 vCPU-minutes."]}}